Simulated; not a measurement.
{"formula": "BiPtSbO6", "space_group": "P-31c", "property": "relaxed structure and formation energy", "method": {"name": "r²SCAN", "program": "dft", "known_error": "On oxides and halides in our tests, it missed measured formation enthalpies by 0.07 eV per atom and volumes by 1% on average. Its competing phases and elements may have used any of our builds. Put on one zero, their energies agreed within 0.13 meV per atom in nine of ten, but about one magnetic run in fifty ended in another state."}, "notes": ["A learned potential took the relaxation's first steps, and DFT finished it. No distortion of lower symmetry was looked for, except any that an order of spins or orbitals brings, so the crystal may be unstable against one.", "The values with spin–orbit coupling rest on a further run, with no atom moved. All the others leave it out. In our tests on four compounds of Pb, formation energies lay 0.12 eV per atom below measured enthalpies on average without the coupling, and 0.03 below with it.", "The hull is built from a list of measured and predicted phases of these elements, in the same method. Most of those were relaxed by a learned potential and then loosely by DFT, which in a few left the potential's cell as it was.", "In our tests the cohesive energies of 22 transition metals missed by 0.4 eV per atom on average, and a compound carries its elements' errors in proportion.", "Without spin–orbit coupling, which lowers free atoms of Tl, Pb, Bi and Po, the cohesive energy is too high.", "Our list of phases has no other structure of this formula, so none was compared.", "In our tests on compounds of Rh, Ir, Pd, Pt or Au with oxygen or a halogen, the gap in r²SCAN was typically 30 to 50% narrower than HSE06's, which may itself be too wide.", "With spin–orbit coupling a gap in r²SCAN is usually too narrow, so it needn't be nearer the real one than the gap without."], "values": {"formation_energy_eV_per_atom": -1.212, "energy_above_hull_meV_per_atom": 7, "cohesive_energy_eV_per_atom": 4.27, "band_gap_eV": 1.82, "gap_is_direct": false, "least_direct_gap_eV": 1.93, "density_g_per_cm3": 8.59, "volume_Å3_per_atom": 13.35, "magnetic_order": "none", "formation_energy_with_spin_orbit_eV_per_atom": -1.159, "band_gap_with_spin_orbit_eV": 1.65, "least_direct_gap_with_spin_orbit_eV": 1.7, "dimensions_of_bonding": 3, "is_polar": false, "nearest_neighbours_Å": {"Sb–O": 2.0, "Pt–O": 2.01, "Bi–O": 2.38}, "neighbours": {"Bi": "6 O at 2.38 Å [BiO₆ octahedron]", "Pt": "6 O at 2.01 Å [PtO₆ octahedron, angles 81 to 94°]", "Sb": "6 O at 2.00 Å [SbO₆ octahedron, angles 81 to 93°]", "O": "1 Sb at 2.00 Å, 1 Pt at 2.01 Å (Sb–O–Pt 99°) and 1 Bi at 2.38 Å"}, "shortest_distances_of_other_pairs_Å": {"Pt–Sb": 3.05, "Bi–Pt": 3.93, "Bi–Sb": 3.93}, "lowest_mixture_of_other_formulas": [{"formula": "BiSbO4", "space_group": "C2/c", "share_of_atoms": 0.667, "formation_energy_eV_per_atom": -1.516, "structure_is_from": "the Materials Project"}, {"formula": "PtO2", "space_group": "Pnnm", "share_of_atoms": 0.333, "formation_energy_eV_per_atom": -0.625, "structure_is_from": "the Materials Project"}], "energy_above_that_mixture_meV_per_atom": 7}, "structure": {"cell": {"a": 5.282, "c": 9.945}, "sites": [["Bi", "2b", 0, 0, 0], ["Pt", "2c", "1/3", "2/3", 0.25], ["Sb", "2d", "2/3", "1/3", 0.25], ["O", "12i", 0.0019, 0.3643, 0.6407]], "relaxed_in": "r²SCAN", "before_relaxation": {"source": "a calculated one from the Alexandria database", "space_group": "P-31c", "cell": {"a": 5.345, "c": 10.014}, "sites": [["Bi", "2b", 0, 0, 0], ["Pt", "2c", "1/3", "2/3", 0.25], ["Sb", "2d", "2/3", "1/3", 0.25], ["O", "12i", 0.0013, 0.3644, 0.6396]]}}, "notes_on_the_results": {"notes": ["Through its 6 O, Bi shares corners with 6 Pt and 6 Sb. Through its 6 O, Pt shares edges with 3 Sb, and corners with 6 Bi. Through its 6 O, Sb shares edges with 3 Pt, and corners with 6 Bi.", "The formation energy is relative to rhombohedral Bi, fcc Pt, rhombohedral Sb and O₂ molecules.", "The relaxed crystal is itself among the listed phases, one from Alexandria.", "No moments survive from a start with parallel spins.", "The band gap is indirect, from a point near k = (0.65, −0.32, 0.26) to M. The least direct gap lies at M. Here k is in the reciprocal axes of the conventional cell."]}, "run_times": {"relaxation_and_ground_state": ["The learned potential PET-MAD, first guess at the structure, which DFT may not use (18 atoms): 14 s on 4 vCPUs (AMD EPYC).", "r²SCAN single point, 3 runs (18 atoms): from 8 s (32 k-points) to 18 s (48 k-points, spin-polarised) on 4 vCPUs, summing to 38 s.", "r²SCAN relaxation (18 atoms, 48 k-points, 5 steps): 19 s on 4 vCPUs (Intel Xeon).", "r²SCAN single point with band energies (18 atoms, 48 k-points, bands at 53 k-points): 8 s on 16 vCPUs (AMD EPYC).", "r²SCAN single point with band energies, 2 runs (18 atoms, 48 k-points): 16 s (bands at 18 k-points) and 18 s (bands at 21 k-points) on 4 vCPUs (Intel Xeon).", "r²SCAN+SOC single point with band energies, 2 runs (18 atoms, 32 k-points): 11 s (bands at 10 k-points) and 15 s (with a search for the band edges over many further k-points) on 16 vCPUs (AMD EPYC).", "Together these used 16 vCPU-minutes."]}}